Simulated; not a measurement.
{"formula": "Mg3PdAu4", "space_group": "P4/mmm", "property": "orbital make-up of the electronic states", "method": {"name": "r²SCAN, with Löwdin's projections of the states", "program": "our DFT code", "known_error": "In our tests on 61 crystals, our DFT code and VASP agreed within 0.05 eV on a centre and 1 point on a share nine times in ten, but another choice of orbitals often changes a share by 10 to 60% of itself, and typically moves a centre by 0.1 eV, or by 0.3 for an early metal's d and 0.7 for a metal's p."}, "notes": ["Our DFT code projects the states on free atoms' orbitals, made orthogonal by Löwdin's method, and our own script averages over energy, so counts and shares are approximate.", "A shell's centre is the mean energy of the middle 80% of its filled states, over all its element's atoms, and its marks are the means around their 10% and 90% points. Its count includes its share of the bonds, so a formally empty shell has one too.", "Energies are from the Fermi level, and states are counted down to −12 eV. A shell may have gaps between its marks, so its centre is a mean and needn't be a level. Weight in a distant band can pull a mark far out, and the centre too.", "Densities of states are of both spins, and are converged to about 5%, except beside narrow peaks and in dips. Those at the Fermi level are averaged over about 0.1 eV, so beside a steep edge they take in its tail.", "These states are calculated without spin–orbit coupling, which would split Au 5d."], "caution": "Some of these results are doubtful; see the notes after them.", "structure": {"cell": {"a": 4.33, "c": 7.24}, "sites": [["Mg", "1a", 0, 0, 0], ["Mg", "1b", 0, 0, 0.5], ["Mg", "1c", 0.5, 0.5, 0], ["Pd", "1d", 0.5, 0.5, 0.5], ["Au", "4i", 0, 0.5, 0.245]], "relaxed_in": "r²SCAN", "starting_structure": "a calculated one from the Alexandria database"}, "values": {"filled_shells": {"Pd 4d": {"electrons_per_atom": 9.5, "centre_eV": -2.51, "lower_mark_eV": -5.2, "upper_mark_eV": -1.5}, "Au 5d": {"electrons_per_atom": 9.8, "centre_eV": -4.96, "lower_mark_eV": -6.1, "upper_mark_eV": -3.3}}, "states_at_the_fermi_level_per_eV_per_atom": 0.29, "mean_states_per_eV_per_atom_in_ranges_from_the_fermi_level": {"−1.5 to 0 eV": 0.32, "−0.3 to 0 eV": 0.3, "0 to 0.3 eV": 0.31, "0 to 1.5 eV": 0.27}, "shares_at_the_fermi_level_percent": {"Pd 4d": 12, "Au 5d": 10, "the rest": 78}, "states_at_the_fermi_level_per_eV_per_atom_of_its_element": {"Pd 4d": 0.27, "Au 5d": 0.059}}, "ground_state": {"method": "r²SCAN", "program": "our DFT code", "energy_above_hull_meV_per_atom": 43, "magnetic_order": "none"}, "notes_on_the_results": {"notes": ["Within 1.5 eV of the Fermi level the density of states, per eV and atom and averaged over about 0.1 eV, is highest (0.60) at the lower end of that range. Within 1.5 eV of the Fermi level it is lowest (0.24) at −0.85 eV.", "The rest of the states lies in shells that aren't named, such as most elements' outer s, or in no orbital, as between the atoms. At the Fermi level it is so large that the named shells are a poor description. Most metals' empty p shells aren't projected on, so their neighbours' counts and shares take in part of that weight.", "The remaining notes are on the crystal's structure and ground state.", "The crystal's relaxation began in space group Pmma with 16 atoms in the primitive cell, and ended within 0.03 Å of the higher symmetry of space group P4/mmm."]}, "run_times": {"this_property": ["Our DFT code, r²SCAN single point with density of states (8 atoms, 320 k-points, 2,025-point k-mesh for the density of states): 30 s on 4 vCPUs (AMD EPYC)."]}}